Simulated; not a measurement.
{"formula": "CsNbOCl4", "space_group": "C2", "property": "band gap", "method": {"name": "HSE06, without phonons or spin–orbit coupling, but for the values that name the coupling", "program": "dft", "known_error": "In our tests on 25 oxides of early transition metals to which it gave 2 to 4 eV, HSE06 missed the measured gap, mostly an edge of absorption, by 0.4 eV on average, and was usually too wide."}, "notes": ["Coordinates of k are in the reciprocal axes of the conventional cell."], "caution": "The crystal's structure or ground state is in some doubt; see the notes after the results.", "values": {"band_gap_eV": 3.72, "gap_type": "indirect", "valence_top_at": "zone-boundary point k = (1, 0, −0.5)", "conduction_bottom_at": "zone-boundary point k = (1, 0, 0)", "least_direct_gap_eV": 3.85, "least_direct_gap_at": "Γ", "band_gap_with_spin_orbit_eV": 3.72}, "structure": {"cell": {"a": 12.009, "b": 4.061, "c": 7.971, "beta": 111.18}, "sites": [["Cs", "2a", 0, 0, 0], ["Nb", "2b", 0, 0.5691, 0.5], ["O", "2b", 0, 0.9997, 0.5], ["Cl", "4c", 0.1422, 0.4923, 0.3593], ["Cl", "4c", 0.1562, 0.4958, 0.7903]], "relaxed_in": "r²SCAN+rVV10", "starting_structure": "a calculated one, made by putting other elements into a structure from the Materials Project or the Crystallography Open Database and relaxing it with the learned potential PET-OMat"}, "ground_state": {"method": "r²SCAN+rVV10", "program": "dft", "energy_above_hull_meV_per_atom": 15, "band_gap_eV": 2.86, "magnetic_order": "none"}, "notes_on_the_results": {"notes": ["Spin–orbit coupling doesn't change the gap in r²SCAN on this structure, and so is taken not to change HSE06's.", "The remaining notes are on the crystal's structure and ground state.", "The crystal's strongest bonds, judged by their lengths, formed layers before its relaxation, and now form a three-dimensional network.", "Another structure of this formula, one built by analogy with a form of TlNbOCl₄, in space group Pbca, lies 9 meV per atom below the crystal."]}, "run_times": {"this_property": ["HSE06 single point with band energies (7 atoms, 60 k-points, bands at 5 k-points): 18 s on 16 vCPUs (Intel Xeon).", "r²SCAN single point, 2 runs (7 atoms): 4 s (60 k-points) and 12 s (240 k-points) on 4 vCPUs (AMD EPYC).", "r²SCAN single point with band energies, 2 runs (7 atoms, 60 k-points): 8 s (bands at 24 k-points) and 12 s (bands at 87 k-points) on 4 vCPUs (AMD EPYC).", "r²SCAN+SOC single point with band energies (7 atoms, 60 k-points, with a search for the band edges over many further k-points): 12 s on 16 vCPUs (AMD EPYC).", "Together these used 10 vCPU-minutes.", "Of these, the runs added for a study of the band edges with spin–orbit coupling (methods run: r²SCAN, r²SCAN+SOC) used 5.6 vCPU-minutes.", "A calculation may also rest on runs that weren't added for it."]}}